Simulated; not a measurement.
{"formula": "BaCa3Se4", "space_group": "P4/mmm", "property": "spin–orbit splittings at the band edges", "method": {"name": "r²SCAN with spin–orbit coupling", "program": "dft", "known_error": "In our tests on 11 semiconductors with no atom heavier than tellurium, r²SCAN's split-off energies were typically 5% under the measured ones (in Carrier and Wei, arXiv:cond-mat/0403409), while its gaps are usually too narrow, and its spin splittings have had only one test against measurement (Sakano et al., arXiv:1205.3005)."}, "notes": ["The bands, and so the gap, were made self-consistent with spin–orbit coupling, with no atom moved.", "The crystal has an inversion, which with time reversal keeps every level twofold, so no band's spins are split.", "The remaining notes are on the crystal's structure and ground state.", "The gap in r²SCAN+rVV10 is typically 20 to 30% too narrow, by our tests."], "caution": "Some of these results are doubtful; see the notes after them.", "structure": {"cell": {"a": 4.35, "c": 12.171}, "sites": [["Ba", "1a", 0, 0, 0], ["Ca", "1b", 0, 0, 0.5], ["Ca", "2h", 0.5, 0.5, 0.2586], ["Se", "1c", 0.5, 0.5, 0], ["Se", "1d", 0.5, 0.5, 0.5], ["Se", "2g", 0, 0, 0.2624]], "relaxed_in": "r²SCAN+rVV10", "starting_structure": "a calculated one from the Open Quantum Materials Database"}, "values": {"r²SCAN_gap_without_the_coupling_eV": 2.35, "r²SCAN_gap_with_the_coupling_eV": 2.19, "valence_top_at": "Γ", "conduction_bottom_at": "Γ", "valence_spin_splitting_meV": 0, "valence_spin_splitting_coefficient_α_eV_Å": 0, "conduction_spin_splitting_meV": 0, "conduction_spin_splitting_coefficient_α_eV_Å": 0}, "ground_state": {"method": "r²SCAN+rVV10", "program": "dft", "energy_above_hull_meV_per_atom": 78, "magnetic_order": "none"}, "notes_on_the_results": {"notes": ["Without the coupling, the valence edge at Γ has three levels within 84 meV. With it, the second pair of levels there lies 86 meV lower than the first, and the third 290 meV lower. The closest fit to one threefold level has a split-off energy of 237 meV. That doesn't count as a value, since without the coupling another level lies only 191 meV beyond them, and may be among those pairs.", "Without the coupling, the conduction edge isn't a threefold level that lies clear of the other bands, so it gets no split-off energy."]}, "run_times": {"this_property": ["r²SCAN single point, 2 runs (8 atoms): 6 s (36 k-points) and 7 s (243 k-points) on 4 vCPUs.", "r²SCAN single point with band energies, 4 runs (8 atoms, 36 k-points): from 4 s (bands at 5 k-points) to 12 s (bands at 40 k-points) on 4 vCPUs, summing to 25 s.", "r²SCAN+SOC single point with band energies (8 atoms, 36 k-points, with a search for the band edges over many further k-points): 11 s on 16 vCPUs (AMD EPYC).", "Together these used 5.5 vCPU-minutes."]}}